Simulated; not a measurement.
{"formula": "La3MnGaSe7", "space_group": "P6_3", "property": "piezoelectric response", "method": {"name": "r²SCAN+rVV10, from the Berry phases and stresses of strained cells, the Born charges and the vibrations at Γ, at 0 K, with those charges from Berry phases, and with the electronic permittivity in HSE06, in its magnetic order", "program": "dft", "known_error": "In our tests of r²SCAN on three crystals like wurtzite, d₃₃ was 2 to 20% from the measured one, and a soft crystal's coefficients, or those whose electrons' and atoms' parts largely cancel, can be much further off; none of those tests was on a magnet."}, "notes": ["The coefficients are the independent ones of one domain, in Voigt's notation, with x along a and y in the plane of a and b. e is for a held strain, and d for a free crystal.", "The remaining notes are on the crystal's structure and ground state.", "Without a U, the gap in r²SCAN+rVV10 of a compound with moments on an open d shell can be several times too narrow.", "r²SCAN+rVV10 can choose the wrong magnetic order, or give one to a crystal that really has none."], "caution": "Some of these results are doubtful; see the notes after them.", "structure": {"cell": {"a": 10.582, "c": 6.333}, "sites": [["La", "6c", 0.1472, 0.3749, 0], ["Mn", "2a", 0, 0, 0.2834], ["Ga", "2b", "1/3", "2/3", 0.4138], ["Se", "2b", "1/3", "2/3", 0.7867], ["Se", "6c", 0.0923, 0.5734, 0.2699], ["Se", "6c", 0.0955, 0.2395, 0.5421]], "relaxed_in": "r²SCAN+rVV10", "starting_structure": "a measured one from the Crystallography Open Database"}, "values": {"largest_longitudinal_e_C_per_m2": 1.6, "largest_longitudinal_d_pC_per_N": 64.2, "largest_shear_d_pC_per_N": 70.3, "size_of_hydrostatic_d_pC_per_N": 11.9, "largest_longitudinal_g_mV_m_per_N": 203, "largest_thickness_coupling_k2_percent": 17.5, "largest_shear_thickness_coupling_k2_percent": 20.8, "largest_clamped_film_e31f_C_per_m2": 1.55, "largest_harvesting_figure_GPa": 9.9, "e_C_per_m2": {"e14": -0.05, "e15": 0.13, "e31": 0.35, "e33": -1.6}, "d_pC_per_N": {"d14": -1.6, "d15": 3.9, "d31": 26.2, "d33": -64.2}, "elastic_constants_GPa": {"C11": 93.4, "C12": 30.1, "C13": 44.9, "C33": 61.5, "C44": 32.5}}, "ground_state": {"method": "r²SCAN+rVV10", "program": "dft", "energy_above_hull_meV_per_atom": 0, "magnetic_order": "antiferromagnetic"}, "notes_on_the_results": {"notes": ["Perturbation theory here doesn't take r²SCAN with spin, so the electronic permittivity, on which k² and g rest in part, is HSE06's. The field's k-mesh was a little too coarse. So HSE06's response is corrected by half of the change that PBEsol+U shows from that mesh to a converged one, since HSE06's electronic permittivity changed by about that share in our tests. Uncorrected, the mean electronic permittivity is 7.27. In our tests HSE06's electronic permittivity was 5% below the measured one in MnO, and 7 to 25% below PBEsol+U's in four oxides.", "The longitudinal e is largest in size along c, at −1.60 C/m². Of that, −0.20 comes from the electrons with the atoms held, and −1.40 from the atoms' shifts, to which the vibration at 112 cm⁻¹ (53% Mn, 32% Se and 14% La, by kinetic energy) gives −0.73.", "A plate's most nearly longitudinal thickness vibration has a coupling k² of up to 17.5%, with the plate's normal along c. Along it, the static permittivity with the cell held is 22.0, and the stiffness against stretching is 61 GPa. A shear thickness vibration's k² is up to 20.8%, with the normal along any direction 34° from c. Its motion is along (x, y, z) = (0.74, 0.01, −0.68) if the normal lies between x and z, with an e of 0.87 C/m² in size and a stiffness at zero field of 16.1 GPa. The static permittivity along that normal is 20.2.", "In a film that its substrate holds in the plane, the transverse coefficient e₃₁,f, which is the charge on its faces for a stretch in the plane, is up to 1.55 C/m² in size, with the film's normal along any direction 18° from c. With that normal, e₃₁,f is +1.55 C/m² for a stretch along (x, y, z) = (0.01, 1.00, 0.00) if the normal lies between x and z, against +1.20 for one across that. Of the +1.55, +0.20 comes from the electrons with the atoms held, and +1.35 from the atoms' shifts. The harvesting figure e₃₁,f²/ε is up to 9.9 GPa, with the normal along any direction 16° from c, where e₃₁,f is 1.54 C/m² in size and the film's relative permittivity is 27.2.", "In size, the largest longitudinal d is 64.2 pC/N, along c. The largest voltage coefficient g of a plate with electrodes on its faces, which is d over the free crystal's permittivity, both along its normal, is 203 mV m/N, along c. The largest shear coefficient of any cut is 70.3 pC/N in size, with the field along any direction 35° from c, and the shear in a plane that contains the field. The hydrostatic coefficient, which is the polarisation that an equal pressure on all sides gives, is 11.9 pC/N in size. For a field along the polar axis, in whichever sense gives the larger result, the least of the three principal strain coefficients is −26.2 pC/N.", "For comparison, the crystal was relaxed again and calculated wholly in PBEsol, with a U of 3.9 eV on Mn, without dispersion forces. Its volume there is 2.4% smaller. That gives a largest longitudinal e of 1.48 C/m² and d of 55.9 pC/N. That relaxation, and any run in PBEsol with phonons or Berry phases, count in this record's times, but not in its values."]}, "run_times": {"this_property": ["r²SCAN+rVV10 finite-difference Γ-point phonons with their ground state (24 atoms, 45 k-points, spin-polarised): 82 min on 16 vCPUs (AMD EPYC).", "r²SCAN+rVV10 single point with Berry-phase polarisation, 30 runs (24 atoms, spin-polarised): from 4.3 min (36 k-points) to 13 min (45 k-points) on 16 vCPUs (AMD EPYC), summing to 3.7 h.", "HSE06 single point (24 atoms, 12 k-points, spin-polarised): 2.2 min on 16 vCPUs (AMD EPYC).", "HSE06 DFPT permittivity and Born charges with their ground state (24 atoms, 12 k-points, spin-polarised): 61 min on 32 vCPUs (AMD EPYC).", "PBEsol+U single point (24 atoms, 36 k-points, spin-polarised): 77 s on 4 vCPUs (AMD EPYC).", "PBEsol+U single point, 2 runs (24 atoms, 96 k-points, spin-polarised): 45 to 47 s each on 16 vCPUs (AMD EPYC).", "PBEsol+U single point with band energies, 8 runs (24 atoms, 96 k-points, spin-polarised): from 66 s (bands at 21 k-points) to 2.5 min (bands at 67 k-points) on 16 vCPUs (AMD EPYC), summing to 14 min.", "PBEsol+U DFPT permittivity and Born charges with their ground state (24 atoms, 12 k-points, spin-polarised): 3.4 min on 16 vCPUs (AMD EPYC).", "PBEsol+U DFPT permittivity and Born charges with their ground state (24 atoms, 45 k-points, 288-point k-mesh for the field's response in a reduced basis, spin-polarised): 13 min on 32 vCPUs (AMD EPYC).", "PBEsol+U relaxation (24 atoms, 36 k-points, spin-polarised, 5 steps): 55 s on 16 vCPUs (AMD EPYC).", "PBEsol+U DFPT Γ-point phonons, permittivity and Born charges with their ground state (24 atoms, 45 k-points, spin-polarised): 1.9 h on 32 vCPUs (AMD EPYC).", "PBEsol+U single point with Berry-phase polarisation, 4 runs (24 atoms, 96 k-points, spin-polarised): 4.8 to 11 min each on 16 vCPUs (AMD EPYC), summing to 29 min.", "PBEsol+U single point with Berry-phase polarisation (24 atoms, 96 k-points, spin-polarised): 10 min on 32 vCPUs (AMD EPYC).", "Together these used 202 vCPU-hours."]}}